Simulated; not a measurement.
{"formula": "Hg3Sb2At2", "space_group": "P-1", "property": "relaxed structure and formation energy", "method": {"name": "r²SCAN+rVV10", "program": "our DFT code", "known_error": "On crystals of molecules or chains in our tests, it missed measured formation enthalpies by 0.07 eV per atom and volumes by 3% on average."}, "notes": ["A learned potential took the relaxation's first steps, and DFT finished it. No distortion of lower symmetry was looked for, except any that an order of spins or orbitals brings, so the crystal may be unstable against one.", "The values with spin–orbit coupling rest on a further run, with no atom moved. All the others leave it out. In our tests on six compounds, our DFT code and VASP differed by 0.01 eV per atom on average in the coupling's effect on the formation energy.", "The hull is built from a list of measured and predicted phases of these elements, in the same method. Most of those were relaxed by a learned potential and then loosely by DFT, which in a few left the potential's cell as it was.", "A label such as Hg1 counts that element's sites, in the structure's order.", "Nearly all the compounds of At from which the hull is built are copies of like elements' compounds, so a missing competing phase is likelier than usual.", "Spin–orbit coupling, left out unless a result names it, is strong in At. In our r²SCAN tests it raised four astatides' formation energies by 0.2 eV per At atom, lowered KAtF₄'s by as much, and narrowed the astatides' gaps by up to 0.9 eV.", "Astatine has no stable isotope, so this crystal is radioactive."], "caution": "Some of these results are doubtful; see the notes after them.", "values": {"formation_energy_eV_per_atom": -0.105, "energy_above_hull_meV_per_atom": 19, "band_gap_eV": 0.35, "gap_is_direct": false, "least_direct_gap_eV": 1.08, "density_g_per_cm3": 8.72, "volume_Å3_per_atom": 34.4, "magnetic_order": "none", "formation_energy_with_spin_orbit_eV_per_atom": -0.083, "band_gap_with_spin_orbit_eV": 0.35, "least_direct_gap_with_spin_orbit_eV": 1.04, "dimensions_of_bonding": 1, "is_polar": false, "nearest_neighbours_Å": {"Hg–Sb": 2.7, "Hg–At": 2.86}, "neighbours": {"Hg1": "2 Sb at 2.76 Å (180° apart) and 4 At (2 at 3.61 and 2 at 3.63 Å)", "Hg2": "2 Sb at 2.70 and 3.49 Å and 2 At at 2.86 and 3.47 Å [2 more At at 3.74 to 3.84 Å]", "Sb": "3 Hg (1 at 2.70, 1 at 2.76 and 1 at 3.49 Å) and 1 Sb at 2.86 Å", "At": "6 Hg (1 at 2.86 and 5 at 3.47 to 3.84 Å)"}, "shortest_distances_of_other_pairs_Å": {"Hg–Hg": 3.83}, "lowest_mixture_of_other_formulas": [{"formula": "Hg4Sb2At3", "space_group": "Pa-3", "share_of_atoms": 0.857, "formation_energy_eV_per_atom": -0.145, "structure_is_by_analogy": true}, {"formula": "Sb", "share_of_atoms": 0.095}, {"formula": "Hg", "share_of_atoms": 0.048}], "energy_above_that_mixture_meV_per_atom": 19}, "structure": {"cell": {"a": 4.613, "b": 6.675, "c": 9.248, "alpha": 97.57, "beta": 120.29, "gamma": 93.79}, "sites": [["Hg", "1a", 0, 0, 0], ["Hg", "2i", 0.1731, 0.7087, 0.3593], ["Sb", "2i", 0.2898, 0.6557, 0.0997], ["At", "2i", 0.1415, 0.7874, 0.6623]], "relaxed_in": "r²SCAN+rVV10", "before_relaxation": {"source": "a guess, made by putting other elements into another crystal's structure, with its cell estimated from like compounds, by learned potentials and a fit to DFT's volumes", "space_group": "P-1", "cell": {"a": 4.785, "b": 6.506, "c": 9.259, "alpha": 91.25, "beta": 100.95, "gamma": 104.73}, "sites": [["Hg", "1a", 0, 0, 0], ["Hg", "2i", 0.2556, 0.67, 0.3272], ["Sb", "2i", 0.2652, 0.6685, 0.0355], ["At", "2i", 0.3371, 0.7471, 0.6404]]}}, "notes_on_the_results": {"notes": ["With a gap as narrow as this crystal's, r²SCAN+rVV10 can put the wrong valley lowest, as it does in Ge.", "The crystal's relaxation moved far from the starting structure.", "The strongest bonds, judged by their lengths, form chains, and the shortest contact between those is Hg–At at 3.47 Å.", "The formation energy is relative to solid Hg, rhombohedral Sb and solid At₂ (a calculated form, as the solid has never been made).", "No moments survive from a start with parallel spins.", "The band gap is indirect, from the zone-boundary point k = (−0.5, 0.5, 0.5) to the zone-boundary point k = (0.5, 0, −1). The least direct gap lies at a point near k = (−0.4, 0.55, 0.1). Here k is in the reciprocal axes of the conventional cell.", "Spin–orbit coupling changes the gap by at most a third, and on average narrows the direct gaps by under a third of the least one, so the bands are taken not to be inverted by it.", "In r²SCAN+rVV10, a gap as narrow as this crystal's is often half the real one, or less."]}, "run_times": {"relaxation_and_ground_state": ["The learned potential PET-MAD, first guess at the structure, which DFT may not use (7 atoms): 8 s on 4 vCPUs (AMD EPYC).", "Our DFT code, r²SCAN+rVV10 single point, 2 runs (7 atoms): 17 s (60 k-points) and 48 s (36 k-points, spin-polarised) on 4 vCPUs (Intel Xeon).", "Our DFT code, r²SCAN+rVV10 single point (7 atoms, 192 k-points): 16 s on 16 vCPUs (Intel Xeon).", "Our DFT code, r²SCAN+rVV10 relaxation, unconverged (7 atoms, 72 k-points, 30 steps): 4.2 min on 16 vCPUs (Intel Xeon).", "Our DFT code, r²SCAN+rVV10 relaxation, 3 runs (7 atoms): from 48 s (80 k-points, 5 steps) to 5.2 min (84 k-points, 33 steps) on 16 vCPUs (Intel Xeon), summing to 9.7 min.", "Our DFT code, r²SCAN+rVV10 single point with band energies, 3 runs (7 atoms, 96 k-points): from 9 s (bands at 30 k-points) to 30 s (bands at 275 k-points) on 16 vCPUs (Intel Xeon), summing to 53 s.", "Our DFT code, r²SCAN+rVV10 single point with band energies (7 atoms, 96 k-points, bands at 15 k-points): 26 s on 4 vCPUs (Intel Xeon).", "Our DFT code, r²SCAN+rVV10+SOC single point with band energies, 2 runs (7 atoms, 60 k-points): 54 s (bands at 15 k-points) and 11 min (with a search for the band edges over many further k-points) on 16 vCPUs (Intel Xeon).", "Together these used 7.3 vCPU-hours."]}}